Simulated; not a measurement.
{"formula": "Os2Si3", "space_group": "Pbcn", "property": "relaxed structure and ground state", "method": {"name": "MS2", "program": "VASP 6.6.1", "in_general": "The crystal is relaxed with density functional theory in VASP, a plane-wave PAW code, using MS2, a meta-GGA functional, with spin. DFT starts from a learned potential's guess (PET-MAD or PET-OMat) where that lies near the starting structure, and from the starting structure too where the guess goes far. A few collinear magnetic orders are tried wherever a moment survives, and the relaxation keeps the starting symmetry unless such an order lowers it. All this is at 0 K, for perfectly ordered crystals, without zero-point energy, spin–orbit coupling, a Hubbard U or long-range dispersion forces. VASP gives the energies, forces and stresses, and our own optimiser moves the atoms and the cell, with the stress corrected for the finite cutoff. In our tests, runs on one structure settled in states up to 0.17 eV per atom apart, and volumes were up to 8% too small."}, "values": {"volume_Å3_per_atom": 13.89, "density_g_per_cm3": 11.11, "formation_energy_eV_per_atom": -0.284, "band_gap_eV": 0.94, "least_direct_gap_eV": 0.94, "magnetic_order": "none"}, "structure": {"cell": {"a": 11.122, "b": 8.965, "c": 5.571}, "sites": [["Os", "4c", 0, 0.0383, 0.25], ["Os", "4c", 0, 0.5761, 0.25], ["Os", "8d", 0.2454, 0.1867, 0.2358], ["Si", "8d", 0.0737, 0.2052, 0.9432], ["Si", "8d", 0.1295, 0.3914, 0.3937], ["Si", "8d", 0.1817, 0.063, 0.5891]], "relaxed_in": "MS2", "starting_structure": "a calculated one from the Materials Project", "before_relaxation": {"space_group": "Pbcn", "cell": {"a": 11.195, "b": 8.966, "c": 5.598}, "sites": [["Os", "4c", 0, 0.0371, 0.25], ["Os", "4c", 0, 0.577, 0.25], ["Os", "8d", 0.2448, 0.1872, 0.2374], ["Si", "8d", 0.0745, 0.2043, 0.9418], ["Si", "8d", 0.1312, 0.3951, 0.397], ["Si", "8d", 0.1809, 0.0633, 0.5894]]}}, "notes_on_the_results": {"notes": ["Relaxed Os₂Si₃: space group Pbcn, 40 atoms in the primitive cell, 13.89 Å³ per atom, 11.11 g/cm³", "Neighbours: Os1 has 8 Si at 2.39 to 2.78 Å and 4 Os (2 at 2.87 and 2 at 3.04 Å). Os2 has 6 Si (2 at 2.34, 2 at 2.38 and 2 at 2.47 Å) and 4 Os (2 at 3.00 and 2 at 3.10 Å). Os3 has 7 Si at 2.37 to 2.52 Å and 4 Os (1 at 3.00, 2 at 3.01 and 1 at 3.04 Å). Si1 has 5 Os at 2.38 to 2.57 Å and 3 Si (1 at 2.64, 1 at 2.71 and 1 at 2.81 Å). Si2 has 4 Os at 2.34 to 2.47 Å and 2 Si at 2.73 and 2.82 Å. Si3 has 5 Os at 2.37 to 2.78 Å and 4 Si at 2.64 to 2.82 Å.", "Formation energy: −0.284 eV per atom, from hcp Os (space group P6_3/mmc) and Si (space group Fd-3m).", "Magnetism: no moments survive from a start with parallel spins.", "Band gap (MS2): 0.94 eV, direct, at Γ."]}, "run_times": {"this_calculation": ["The learned potential PET-MAD, first guess at the structure, which DFT may not use (40 atoms): 28 s on 4 vCPUs (AMD EPYC).", "VASP, MS2 single point (40 atoms, 8 k-points, spin-polarised, light settings): 15 min on 4 vCPUs (AMD EPYC).", "VASP, MS2 single point, 2 runs (40 atoms): 6.6 min (54 k-points) and 13 min (64 k-points) on 16 vCPUs.", "The learned potential PET-OMat, finite-difference Hessian to precondition DFT's relaxation (40 atoms): 9 s on 4 vCPUs (Intel Xeon).", "VASP, MS2 relaxation (40 atoms, 24 k-points, 4 steps): 17 min on 16 vCPUs (AMD EPYC).", "VASP, MS2 single point with band energies (40 atoms, 54 k-points, bands at 84 k-points): 41 min on 16 vCPUs (Intel Xeon).", "Together these used 22 vCPU-hours."]}}